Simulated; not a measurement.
{"material": "amorphous SiO₂/largely crystalline HfO₂ with an oxide layer of 75% La and 25% Tl", "family": "dipole layers between amorphous silica and largely crystalline hafnia", "design": {"dopant": "Tl", "codopant": "La", "share": 75}, "added_cations_1e14_per_cm2": {"La": 5.44, "Tl": 1.81}, "method": "Learned potentials made this structure. NEP89 quenched the two films, and PET-MAD relaxed them, and then, with every mass set to 25 u, melted the middle of the stack at 5000 K, held it at 3200 K for 4.5 ps, cooled it to 1400 K in 9 ps and then to 100 K, and relaxed it. r²SCAN at 500 eV (PAW, Γ point, dipole correction) then relaxed it for up to 12 steps, towards 0.12 eV/Å. Atoms tagged 0 stayed where the potentials put them, and those tagged 2 moved as one body. The undoped stacks' and crystalline oxides' values were calculated beforehand in the DFT code, with the same PAW files. A threshold shift is the vacuum step of a blank, which is the same stack with a layer of HfO₂, less this stack's.", "check_against_measurements": "This method missed its check: for six elements, differences between mean shifts were 0.32 V off, where 0.25 was allowed and predicting no change gives 0.44. That supports a large change's direction, and not its size. The other quantities are unchecked. No measured shift was compared for Tl.", "limits": "There is no silicon channel, gate metal or fixed charge, and the layer was put at the interface by hand. The potentials have no explicit long-range electrostatics. PET-MAD's energies favour large dipoles more than r²SCAN's do, so it probably exaggerates differences between layers. The slab's free faces can set its gap. The melt's height is fixed by an assumed volume for each oxide, which the added thickness mostly repeats.", "note": "This is one small glass. Its step scatters from glass to glass by 0.6 to 1.2 V, depending on the layer, so only the mean of many is a prediction. A state's shares are as the DFT code divides it among the atoms, and another division would give other shares.", "zero_of_the_shifts": "The blank only adds HfO₂ to HfO₂, which should shift nothing, yet its vacuum step lies 0.26 ± 0.05 V from that of the stack with no layer, for an unknown cause. So the zero of these shifts is unsure by about that much, and those from the blank were mostly more negative than the measured ones.", "threshold_shift_of_all_cells_V": {"mean": -0.825, "standard_error": 0.069, "cells": 127, "mean_from_the_stack_with_no_layer": -0.556}, "r2SCAN": {"vacuum_step_hafnia_less_silica_eV": 0.161, "slab_gap_eV": 3.585, "highest_filled_state_shares": {"O": 0.93, "Si": 0.01, "Hf": 0.01, "La": 0.05, "Tl": 0.0}, "lowest_empty_state_shares": {"O": 0.42, "Si": 0.06, "Hf": 0.0, "La": 0.0, "Tl": 0.52}, "threshold_shift_V": -1.746, "largest_force_left_eV_per_angstrom": 0.62, "dopants": {"La": {"effective_coordination_number": 6.05, "oxygen_bond_angstrom": 2.454, "share_of_its_oxygens_on_Si": 0.4, "share_of_its_oxygens_on_Hf": 0.73}, "Tl": {"effective_coordination_number": 2.87, "oxygen_bond_angstrom": 2.656, "share_of_its_oxygens_on_Si": 0.6, "share_of_its_oxygens_on_Hf": 0.6}}, "Si_O_Si_bridges": 42, "oxygens_on_one_Si": 13, "O_O_bonds": 0}, "structure_from_the_learned_potentials": {"cell_angstrom": [10.5, 10.5, 29.0], "elements": "O O Si O O O O Si O O O Si O O O Si O Si Si O O O O O O O Si O Si Si O O O Si O O Si O Si O Si O O O O Si O O Si O Si O O O O Si O O Si O O Si Si O O Si Si O Si Si O O O Hf O Hf O Hf Hf Hf Hf Hf O O O O O Hf O O O O O O O Hf O Hf O Hf O Hf O O Hf O Hf O Hf O O O Hf O O O O Hf O O O O O Hf O Hf Hf O O O Hf O Hf O O O O Hf O Hf O O O O O O O O La La La O O Tl O O O La O Tl La La", "tags": "011101100111100111110100110110010101000001100110000011000111101100001101111222121222221211121211222122211122121111222122121211211211111122222121111111111111111111", "positions_angstrom": [[8.967, 6.445, 8.141], [7.862, 5.398, 12.189], [1.617, 1.832, 10.767], [5.162, 6.817, 9.6], [9.405, 0.626, 8.027], [10.12, 4.029, 12.812], [8.07, 2.846, 11.573], [9.169, 3.607, 6.272], [5.308, 5.463, 5.313], [9.077, 2.708, 17.866], [8.792, 7.809, 12.709], [7.788, 6.999, 11.813], [1.463, 8.988, 12.134], [7.286, 8.563, 7.905], [1.901, 3.538, 7.554], [8.978, 8.149, 16.196], [8.423, 0.498, 10.499], [2.008, 4.318, 8.95], [9.675, 0.05, 9.529], [2.82, 9.566, 9.743], [4.008, 9.13, 7.394], [3.604, 4.74, 9.164], [6.119, 5.39, 7.746], [0.86, 5.498, 8.814], [7.289, 0.767, 13.022], [10.389, 2.071, 14.722], [3.455, 10.267, 8.389], [7.711, 1.613, 15.969], [2.836, 9.155, 11.392], [6.698, 5.622, 6.194], [3.082, 10.198, 5.232], [3.916, 10.25, 12.012], [2.336, 0.606, 7.565], [7.471, 1.334, 11.534], [7.866, 4.524, 5.847], [9.728, 9.321, 15.337], [9.377, 0.523, 6.4], [7.292, 7.122, 5.838], [1.704, 3.716, 5.951], [3.676, 7.601, 5.098], [1.979, 0.696, 5.97], [0.554, 0.76, 10.058], [6.178, 7.413, 12.038], [3.804, 6.419, 7.278], [4.608, 0.813, 8.912], [0.6, 2.856, 13.534], [3.215, 1.612, 10.691], [8.884, 2.026, 5.948], [8.414, 7.812, 8.815], [9.402, 3.874, 7.857], [4.685, 5.792, 8.469], [0.396, 0.261, 5.823], [1.474, 3.338, 10.114], [1.118, 1.94, 12.299], [2.661, 4.949, 5.388], [9.754, 5.168, 8.762], [0.123, 4.007, 5.59], [9.364, 4.742, 10.269], [7.989, 3.029, 16.684], [3.701, 7.754, 11.483], [7.828, 7.275, 10.211], [7.172, 8.71, 6.271], [8.897, 4.229, 11.742], [5.489, 9.429, 10.338], [8.358, 9.813, 5.902], [4.127, 9.036, 5.777], [3.829, 6.07, 5.695], [2.122, 2.226, 5.394], [5.181, 7.911, 10.797], [4.617, 0.497, 10.65], [5.762, 9.239, 5.605], [9.57, 8.926, 9.252], [4.999, 1.018, 17.884], [3.079, 2.742, 15.719], [9.004, 0.128, 18.69], [3.755, 9.511, 22.367], [0.253, 5.63, 23.847], [2.002, 1.674, 23.47], [5.696, 7.494, 19.526], [7.25, 4.267, 22.377], [1.914, 6.273, 19.92], [2.003, 6.926, 23.475], [8.993, 5.677, 21.896], [7.255, 8.075, 23.902], [8.991, 0.426, 21.884], [0.253, 8.072, 23.898], [0.554, 1.767, 19.528], [0.252, 4.264, 22.372], [5.461, 10.32, 15.304], [9.585, 8.29, 17.676], [2.784, 0.82, 15.741], [5.506, 8.396, 22.086], [5.85, 6.109, 18.118], [2.002, 5.676, 21.892], [9.309, 6.732, 15.431], [9.009, 5.517, 19.733], [7.25, 2.822, 23.9], [7.252, 9.513, 22.367], [8.999, 3.15, 22.084], [6.294, 1.382, 14.642], [9.002, 8.396, 22.083], [0.252, 9.512, 22.369], [7.247, 0.38, 23.842], [0.314, 4.379, 20.211], [7.218, 5.75, 16.526], [0.347, 9.606, 20.316], [8.998, 1.676, 23.47], [5.501, 3.15, 22.086], [2.018, 0.261, 19.764], [5.504, 5.679, 21.894], [6.658, 3.771, 17.217], [3.633, 7.13, 19.436], [9.157, 8.716, 19.543], [8.396, 4.172, 15.592], [3.754, 0.377, 23.84], [2.004, 3.147, 22.081], [0.253, 2.82, 23.893], [3.946, 10.086, 16.86], [5.5, 0.427, 21.882], [3.753, 8.071, 23.898], [3.282, 4.483, 20.136], [2.003, 8.397, 22.083], [7.764, 7.128, 19.765], [5.504, 6.926, 23.48], [3.805, 9.836, 20.312], [1.843, 3.342, 19.016], [5.501, 1.673, 23.47], [8.876, 5.518, 17.784], [1.387, 2.831, 17.061], [0.245, 0.379, 23.84], [5.581, 0.165, 19.612], [7.107, 9.423, 20.248], [8.906, 1.747, 19.687], [7.494, 4.271, 20.245], [6.901, 1.711, 19.777], [3.908, 8.336, 15.85], [7.25, 5.63, 23.858], [9.002, 6.927, 23.479], [3.75, 2.819, 23.9], [3.753, 4.263, 22.374], [2.0, 0.424, 21.887], [3.173, 1.932, 19.53], [3.753, 5.629, 23.849], [7.351, 7.952, 16.247], [4.801, 2.67, 14.53], [1.912, 3.599, 14.238], [1.64, 6.408, 15.27], [2.148, 10.033, 17.909], [5.752, 8.164, 14.481], [0.395, 7.832, 13.832], [3.577, 6.288, 16.807], [1.653, 5.384, 18.157], [5.926, 1.484, 10.968], [6.583, 2.198, 8.342], [0.003, 7.049, 19.92], [5.356, 8.995, 18.321], [5.624, 6.049, 15.309], [0.165, 4.934, 16.203], [3.792, 3.873, 17.19], [4.168, 4.092, 12.494], [5.34, 3.522, 19.084], [0.148, 0.728, 16.638]]}, "structure_after_r2SCAN": {"cell_angstrom": [10.5, 10.5, 29.0], "elements": "O O Si O O O O Si O O O Si O O O Si O Si Si O O O O O O O Si O Si Si O O O Si O O Si O Si O Si O O O O Si O O Si O Si O O O O Si O O Si O O Si Si O O Si Si O Si Si O O O Hf O Hf O Hf Hf Hf Hf Hf O O O O O Hf O O O O O O O Hf O Hf O Hf O Hf O O Hf O Hf O Hf O O O Hf O O O O Hf O O O O O Hf O Hf Hf O O O Hf O Hf O O O O Hf O Hf O O O O O O O O La La La O O Tl O O O La O Tl La La", "tags": "011101100111100111110100110110010101000001100110000011000111101100001101111222121222221211121211222122211122121111222122121211211211111122222121111111111111111111", "positions_angstrom": [[8.967, 6.445, 8.141], [7.769, 5.469, 12.141], [1.546, 1.823, 10.774], [5.118, 6.848, 9.588], [9.405, 0.626, 8.027], [10.08, 4.196, 12.688], [8.022, 2.888, 11.583], [9.169, 3.607, 6.272], [5.308, 5.463, 5.313], [8.314, 3.162, 17.598], [8.992, 7.82, 12.448], [7.818, 7.067, 11.77], [1.507, 9.101, 12.087], [7.286, 8.563, 7.905], [1.901, 3.538, 7.554], [8.33, 8.398, 15.757], [8.369, 0.541, 10.522], [2.005, 4.312, 8.96], [9.618, 0.063, 9.552], [2.839, 9.527, 9.71], [4.008, 9.13, 7.394], [3.602, 4.737, 9.143], [6.119, 5.39, 7.746], [0.86, 5.498, 8.814], [7.024, 0.811, 12.993], [9.8, 2.354, 14.476], [3.455, 10.267, 8.389], [6.992, 1.844, 15.86], [2.865, 9.21, 11.349], [6.698, 5.622, 6.194], [3.082, 10.198, 5.232], [3.979, 10.276, 12.023], [2.336, 0.606, 7.565], [7.394, 1.393, 11.551], [7.866, 4.524, 5.847], [9.061, 9.649, 14.998], [9.377, 0.523, 6.4], [7.292, 7.122, 5.838], [1.704, 3.716, 5.951], [3.676, 7.601, 5.098], [1.979, 0.696, 5.97], [0.511, 0.746, 10.041], [6.236, 7.559, 12.04], [3.804, 6.419, 7.278], [4.608, 0.813, 8.912], [0.393, 2.932, 13.44], [3.123, 1.518, 10.676], [8.884, 2.026, 5.948], [8.414, 7.812, 8.815], [9.402, 3.874, 7.857], [4.685, 5.792, 8.469], [0.396, 0.261, 5.823], [1.451, 3.319, 10.095], [0.941, 1.954, 12.266], [2.661, 4.949, 5.388], [9.754, 5.168, 8.762], [0.123, 4.007, 5.59], [9.276, 4.765, 10.226], [7.161, 3.336, 16.448], [3.784, 7.837, 11.526], [7.723, 7.284, 10.152], [7.172, 8.71, 6.271], [8.8, 4.302, 11.704], [5.503, 9.484, 10.3], [8.358, 9.813, 5.902], [4.127, 9.036, 5.777], [3.829, 6.07, 5.695], [2.122, 2.226, 5.394], [5.256, 7.961, 10.756], [4.609, 0.546, 10.63], [5.762, 9.239, 5.605], [9.538, 8.937, 9.273], [3.861, 1.382, 17.229], [2.674, 2.698, 15.832], [8.109, 0.583, 18.475], [2.838, 9.931, 22.003], [-0.663, 6.05, 23.483], [1.085, 2.094, 23.106], [4.787, 7.98, 19.228], [6.334, 4.687, 22.013], [0.982, 6.622, 19.547], [1.087, 7.346, 23.111], [8.076, 6.097, 21.531], [6.338, 8.494, 23.538], [8.074, 0.846, 21.52], [-0.664, 8.492, 23.534], [-0.278, 2.147, 19.285], [-0.664, 4.684, 22.008], [4.749, 10.315, 15.065], [8.506, 8.781, 17.308], [1.886, 0.904, 15.3], [4.589, 8.816, 21.722], [5.006, 6.508, 17.834], [1.085, 6.096, 21.528], [9.158, 7.118, 15.255], [8.157, 5.948, 19.344], [6.334, 3.242, 23.536], [6.336, 9.933, 22.003], [8.083, 3.57, 21.719], [5.717, 1.342, 14.459], [8.085, 8.816, 21.719], [-0.665, 9.932, 22.005], [6.331, 0.8, 23.477], [-0.568, 4.801, 19.869], [6.296, 5.995, 16.28], [-0.557, 9.98, 19.954], [8.082, 2.096, 23.105], [4.584, 3.57, 21.722], [1.116, 0.578, 19.428], [4.588, 6.098, 21.53], [5.82, 4.037, 17.005], [2.722, 7.47, 19.058], [8.205, 9.15, 19.183], [7.526, 4.451, 15.308], [2.838, 0.797, 23.476], [1.088, 3.567, 21.716], [-0.664, 3.24, 23.529], [2.955, 10.164, 16.424], [4.583, 0.847, 21.518], [2.837, 8.491, 23.534], [2.411, 4.864, 19.864], [1.086, 8.817, 21.719], [6.847, 7.535, 19.448], [4.588, 7.346, 23.116], [2.916, 10.136, 19.945], [1.083, 3.636, 18.748], [4.584, 2.092, 23.106], [8.001, 5.943, 17.402], [0.761, 2.925, 16.863], [-0.672, 0.799, 23.476], [4.535, 0.646, 19.115], [6.051, 9.83, 19.834], [8.016, 2.218, 19.419], [6.693, 4.623, 19.892], [5.958, 2.08, 19.32], [2.767, 8.52, 15.298], [6.333, 6.05, 23.493], [8.085, 7.347, 23.115], [2.833, 3.239, 23.536], [2.836, 4.683, 22.01], [1.083, 0.844, 21.523], [2.446, 2.191, 19.285], [2.836, 6.049, 23.485], [6.757, 7.948, 15.511], [4.341, 2.711, 14.516], [1.651, 3.57, 14.255], [1.138, 6.267, 14.896], [1.238, 10.266, 17.596], [4.809, 8.285, 14.052], [0.323, 8.196, 13.877], [2.736, 6.472, 16.568], [0.758, 5.635, 17.817], [5.891, 1.572, 10.88], [6.566, 2.27, 8.411], [-0.888, 7.466, 19.491], [4.414, 9.394, 17.892], [4.682, 6.194, 15.028], [-0.562, 4.995, 15.774], [2.98, 4.176, 17.179], [3.791, 4.633, 12.961], [4.544, 4.061, 18.958], [-0.719, 1.004, 16.361]]}, "run_times": ["melt and quench of 2 cells with the learned potential PET-MAD, 64 runs (162 atoms): 4,202 to 8,250 s each on 4 vCPUs (AMD EPYC).", "r²SCAN relaxation, 127 runs (162 atoms): 141 to 1,299 s each on 16 vCPUs (AMD EPYC, Intel Xeon).", "HSE06 single point, 4 runs (162 atoms): 503 to 770 s each on 16 vCPUs (AMD EPYC, Intel Xeon)."]}